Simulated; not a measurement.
{"formula": "P4ON6", "space_group": "Pnnm", "property": "dielectric response", "method": {"name": "r²SCAN perturbation theory, at 0 K", "program": "dft", "known_error": "In our tests against measurements, in r²SCAN, electronic permittivities of main-group and closed-shell compounds were typically 4% too high (65 crystals), and static ones under 20 were 4% off (85, mostly measured at room temperature)."}, "notes": ["The indices and the reflectance, at normal incidence, hold well below the gap and above the vibrations, and the polarisability is by Clausius and Mossotti's relation. A single permittivity is a mean over directions, and the single index and the reflectance follow from the mean electronic permittivity. The principal indices are listed lowest first, and the birefringence is their spread.", "Tensors have x along a and y in the plane of a and b, and a Born tensor is that of the atom at its site's listed position, with a row for each direction of the field. An element's sites are numbered in the structure's order.", "The listed frequencies are harmonic, at Γ and transverse, with each degenerate set given once. Stability away from Γ wasn't calculated.", "The remaining notes are on the crystal's structure and ground state.", "The gap in r²SCAN is typically 20 to 30% too narrow, by our tests."], "structure": {"cell": {"a": 6.115, "b": 6.859, "c": 6.839}, "sites": [["P", "4e", 0, 0, 0.1859], ["P", "4g", 0.2057, 0.36, 0], ["O", "2c", 0, 0.5, 0], ["N", "4g", 0.1022, 0.137, 0], ["N", "8h", 0.1754, 0.8794, 0.2987]], "relaxed_in": "r²SCAN", "starting_structure": "a calculated one from the Materials Project"}, "values": {"static_permittivity": 6.86, "electronic_permittivity": 3.38, "ionic_permittivity": 3.48, "refractive_index": 1.84, "principal_refractive_indices": [1.788, 1.812, 1.915], "birefringence": 0.128, "reflectance_below_the_gap": 0.087, "electronic_polarisability_Å3_per_formula_unit": 15.2, "static_permittivity_tensor": [[6.99, 0, 0], [0, 5.98, 0], [0, 0, 7.61]], "electronic_permittivity_tensor": [[3.28, 0, 0], [0, 3.2, 0], [0, 0, 3.67]], "born_charges_e": [{"site": "P1", "mean": 3.96, "tensor": [[3.57, -0.78, 0], [-0.37, 3.22, 0], [0, 0, 5.1]]}, {"site": "P2", "mean": 4.43, "tensor": [[4.81, -0.01, 0], [0.45, 4.07, 0], [0, 0, 4.41]]}, {"site": "O", "mean": -2.36, "tensor": [[-3.67, 1.79, 0], [1.51, -2.3, 0], [0, 0, -1.12]]}, {"site": "N1", "mean": -2.43, "tensor": [[-1.66, -0.78, 0], [-1.03, -2.9, 0], [0, 0, -2.74]]}, {"site": "N2", "mean": -2.39, "tensor": [[-2.44, 0.8, -1.26], [0.79, -1.62, 0.63], [-1.2, 0.58, -3.1]]}], "infrared_active_frequencies_cm-1": [110, 121, 147, 255, 258, 364, 376, 380, 402, 426, 427, 457, 501, 650, 661, 762, 778, 811, 869, 953, 963, 1038, 1068, 1351, 1388, 1390], "permittivity_that_each_adds": [0.11, 0.01, 0.04, 0.0, 0.0, 0.0, 0.22, 0.09, 0.24, 0.25, 0.08, 0.31, 0.52, 0.04, 0.01, 0.09, 0.03, 0.0, 0.4, 0.02, 0.32, 0.04, 0.31, 0.22, 0.04, 0.08], "other_optical_frequencies_cm-1": [80, 107, 109, 233, 245, 272, 274, 279, 322, 344, 386, 418, 426, 434, 436, 437, 446, 552, 555, 576, 644, 671, 695, 783, 796, 799, 819, 908, 920, 996, 1175, 1223, 1305, 1307, 1350, 1354, 1440], "highest_polar_longitudinal_frequency_cm-1": 1498}, "ground_state": {"method": "r²SCAN", "program": "dft", "energy_above_hull_meV_per_atom": 0, "magnetic_order": "none"}, "notes_on_the_results": {"notes": ["Of the 3.48 that the ions add to the mean permittivity, 0.52 comes from the vibration at 501 cm⁻¹ (kinetic energy 66% N and 31% P), 0.40 from that at 869 cm⁻¹ (68% N and 32% P) and 0.32 from that at 963 cm⁻¹ (52% N, 31% O and 17% P). The lowest vibration that adds 0.1 or more is at 110 cm⁻¹ (51% N and 47% O), and adds 0.11. The polar vibrations' mean frequency, weighted by what each adds and taken over inverse squares, is 394 cm⁻¹.", "The lowest optical vibration's kinetic energy is 48% O and 46% N, and the highest one's 85% N and 15% P.", "The structure's symmetry forbids piezoelectricity."]}, "run_times": {"this_property": ["r²SCAN DFPT Γ-point phonons, permittivity and Born charges with their ground state (22 atoms, 36 k-points, 144-point k-mesh for the field's response in a reduced basis): 3.5 min on 16 vCPUs (AMD EPYC)."]}}